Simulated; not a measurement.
{"property": "hyperfine couplings of a paramagnetic defect, as ESR and ENDOR would see them", "host": "rutile SnO₂", "formula": "SnO2", "defect": "Sb on a site of Sn next to Zn on a site of Sn", "symbol": "Sb_Sn–Zn_Sn", "charge": 0, "spin_S": "1/2", "method": "Every coupling is calculated by DFT, and not measured, in the plane-wave PAW program VASP 6.6.1 (a patched build), with the tensors as in Szász, Hornos, Marsman and Gali (Phys. Rev. B 88, 075202). Each is under its method's name: the screened hybrid HSE06; DD-PBE0, an unscreened hybrid with a share of 1/ε∞ = 0.243 of exact exchange (with ε∞ from r²SCAN in our DFT code); the meta-GGA r²SCAN; or the GGA PBEsol. With less exact exchange a trapped carrier tends to spread further. The cell has 120 sites, on r²SCAN's lattice from our DFT code, with the Γ point alone, a cutoff of 400 eV and the PAW files O, Sb_d_GW, Sn_d_GW and Zn_GW. The starting structure and the spin came from an earlier search over sites, shapes and spins, in r²SCAN and HSE06 in our DFT code. HSE06 relaxed it at that spin, aiming at forces under 0.05 eV/Å. Each method was then made self-consistent at that one structure and spin, from HSE06's orbitals. The contact term includes VASP's perturbative term for the core's polarisation at O, which VASP finds with a GGA's potential in every method. It leaves out the frozen core's polarisation at Sb, Sn and Zn. The calculation is scalar-relativistic, with no spin–orbit coupling, and so has no g shift and no orbital term. It has no vibrations either. Nuclear spins, moments and abundances are from EasySpin's table, after Stone (IAEA INDC(NDS)-0658 and 0650). For Zn the quadrupole moment is from Stone's later table (INDC(NDS)-0833).", "lab_check": "For nuclei other than transition-metal guests' own, the method passed its check against 73 measured couplings of 45 centres: HSE06's median error in a coupling's size was 7%, with 65 within 30%. DD-PBE0's was 7%, r²SCAN's 10% and PBEsol's 19%. HSE06's median error in 16 measured quadrupole couplings' sizes was 8%, and 58 of 71 centres had the point group of their source's model. Signs weren't checked, and many of the measured values were read from abstracts or from others' tables. Another 8 measured centres have no finished calculation.", "known_error": "In tests in HSE06 on a few centres, the largest coupling of the atom with the most spin changed by up to 7% in a cell twice as large (5 centres, in SiC, AlN, Si₃N₄ and HfO₂), by up to 3% with a higher cutoff and finer grids (9 centres), and by under 1% when relaxed further (10). In the first two of those tests, weaker couplings changed by up to 11% and 6%. All of those were at the Γ point. For five more centres in smaller cells of InGaZnO₄, In₂O₃ and ZnO, three of them at a mean-value point, the higher cutoff and finer grids changed none by over 4%. In narrower gaps the spin reaches further, and the errors are larger: for Se⁺ in Si, in PBEsol, 512 sites on a mesh changed the nearest Si's coupling by about 20%, and a weaker one by over a factor of two. Each PAW file was tested on a few small radicals or free ions, against all-electron X2C in PySCF in the same functional, with the coupling's operator by our own code. Each isotope below has VASP's error in a for the worst test with s-like spin, and for the worst with pure p or d spin, whose a comes from polarisation alone, where there was such a test. Those errors are percentages of the all-electron HSE06 value, and a positive one lies on the side away from zero. With p or d spin, much of r²SCAN's and PBEsol's difference from HSE06 in a is this error in the core's treatment, so b and the atoms' spins compare the functionals more fairly. The field gradients weren't tested in that way. Quadrupole couplings of B, Zn, Ga, Ge and In may be somewhat off. Searching 61 defects again, with three times the random moves, found a lower state at 7 of their 183 stable charges (4%).", "definitions": "Couplings are for H = S·A·I, with the state's whole spin S, and include the sign of the isotope's magnetic moment. The isotropic part a is the contact term. The axial part b is half of the dipolar principal value of largest size, so an axial tensor has a + 2b along its axis and a − b across it. At g = 2, 28.0 MHz splits a line by 1 mT. Vzz is the electric field gradient's principal value of largest size, and η is |Vxx − Vyy|/|Vzz|. In the methods other than HSE06, b and Vzz are from the principal values whose axes lie nearest to HSE06's. An atom's spin is the net spin, in electrons, of all the space that is nearer to it than to any other atom, so a vacancy's is shared among its neighbours. The parts by angular momentum are those within its PAW sphere, which misses much of a diffuse orbital and can take in some of a neighbour's. Places are in Å from the defect's middle. They and the axes are in the Cartesian frame of the primitive cell below. A small v is a vacancy.", "structure_in_HSE06": {"in_words": "One Sb lies on a 6-fold site of Sn, with 6 O at 1.94 to 2.03 Å. One Zn lies on a 6-fold site of Sn, with 6 O at 2.05 to 2.27 Å. Those two atoms are 3.12 Å apart.", "atoms_as_element_x_y_z_spin": ["Sb -0.06 0.06 -1.56 0.00", "Zn 0.06 -0.06 1.56 0.00", "O -0.97 0.97 -0.11 0.00", "O 0.88 -0.88 -0.13 0.00", "O -1.48 -1.36 -1.61 0.00", "O 1.36 1.48 -1.60 0.00", "O -0.96 0.96 -3.13 0.00", "O 0.84 -0.84 -3.13 0.00", "O 0.88 -0.88 3.25 0.00", "O -1.52 -1.40 1.62 0.01", "O 1.38 1.53 1.62 0.01", "O -1.01 1.01 3.25 0.92"]}, "spin_on_all_atoms_by_element": {"HSE06": {"O": 1.02, "Sb": 0.0, "Sn": -0.01, "Zn": 0.0}, "DD-PBE0": {"O": 1.02, "Sb": 0.0, "Sn": -0.01, "Zn": 0.0}, "r²SCAN": {"O": 1.02, "Sb": 0.0, "Sn": -0.02, "Zn": 0.0}, "PBEsol": {"O": 1.03, "Sb": 0.0, "Sn": -0.03, "Zn": 0.0}}, "isotopes": {"⁶⁷Zn": {"I": "5/2", "γ/2π_MHz/T": 2.669, "Q_barn": 0.122, "natural_abundance_percent": 4.1, "tests_on_radicals": {"with s-like spin": {"all_electron_a_in_HSE06_MHz": 577, "VASP's_error_percent": {"HSE06": -2, "r²SCAN": -1, "PBEsol": 0}}, "VASP's_error_in_b_in_HSE06_percent": 3}}, "¹²¹Sb": {"I": "5/2", "γ/2π_MHz/T": 10.255, "Q_barn": -0.543, "natural_abundance_percent": 57.21, "tests_on_radicals": {"with s-like spin": {"all_electron_a_in_HSE06_MHz": 2781, "VASP's_error_percent": {"HSE06": 3, "r²SCAN": -2, "PBEsol": 7}}, "with pure p spin": {"all_electron_a_in_HSE06_MHz": -213, "VASP's_error_percent": {"HSE06": 0, "r²SCAN": 128, "PBEsol": -37}}, "VASP's_error_in_b_in_HSE06_percent": 0}}, "¹⁷O": {"I": "5/2", "γ/2π_MHz/T": -5.774, "Q_barn": -0.0256, "natural_abundance_percent": 0.038, "tests_on_radicals": {"with s-like spin": {"all_electron_a_in_HSE06_MHz": -275, "VASP's_error_percent": {"HSE06": 3, "r²SCAN": 15, "PBEsol": 6}}, "with pure p spin": {"all_electron_a_in_HSE06_MHz": -58.8, "VASP's_error_percent": {"HSE06": 5, "r²SCAN": 69, "PBEsol": 19}}, "VASP's_error_in_b_in_HSE06_percent": 2}}, "¹¹⁹Sn": {"I": "1/2", "γ/2π_MHz/T": -15.966, "natural_abundance_percent": 8.59, "tests_on_radicals": {"with s-like spin": {"all_electron_a_in_HSE06_MHz": -4108, "VASP's_error_percent": {"HSE06": -2, "r²SCAN": -3, "PBEsol": 4}}, "with pure p spin": {"all_electron_a_in_HSE06_MHz": -1134, "VASP's_error_percent": {"HSE06": -9, "r²SCAN": -22, "PBEsol": 8}}, "VASP's_error_in_b_in_HSE06_percent": 0}}}, "about_the_shells": "No symmetry was imposed on the runs. The approximate point group has those of the crystal's operations that keep the nearby atoms within 0.07 Å (0.2 Å in a flexible network, if its bonds match), and the main spins and their couplings within 15%, in HSE06 or on a mesh if one was run. Spins and tensors are averaged over it, since the supercell and its k-point often have less symmetry than the defect. Where they split like nuclei by more than that, the group found is too low. A shell is the nuclei of one element that lie about as far from the defect's middle and whose principal values match within about 5% of the largest, by symmetry or by chance. Its values are their mean, and its place, neighbours and axis are those of one of them. Only the defect's own atoms, those with the most spin and the most strongly coupled are given, and none that lies nearly as close to the defect's image in the next cell. The values are for one frozen structure, whose spin can be gathered on fewer atoms than ESR finds. A real centre that hops or tunnels between like distortions shows their average, and one on another of the host's sites may differ.", "approximate_point_group": "Cs", "shells": [{"nucleus": "⁶⁷Zn", "count": 1, "role": "the defect's own", "place_Å": "0.06 -0.06 1.56", "from_the_nearest_atom_with_the_most_spin_Å": 2.27, "neighbours": "6 O at 2.05 to 2.27 Å", "spin_on_each_atom": {"HSE06": -0.003, "DD-PBE0": -0.003, "r²SCAN": -0.004, "PBEsol": -0.004}, "spin_in_its_sphere_in_HSE06": {"s": -0.001, "p": -0.002, "d": 0.001}, "isotropic_a_MHz": {"HSE06": -4.83, "DD-PBE0": -4.82, "r²SCAN": -5.62, "PBEsol": -6.74}, "axial_b_MHz": {"HSE06": -0.19, "DD-PBE0": -0.19, "r²SCAN": -0.16, "PBEsol": -0.08}, "principal_values_in_HSE06_MHz": [-5.2, -4.79, -4.49], "axis_of_b_in_HSE06": "0.64 -0.64 0.43", "quadrupole_coupling_eQVzz/h_MHz": {"HSE06": 13.3, "DD-PBE0": 13.3, "r²SCAN": 12.5, "PBEsol": 11.4}, "η_in_HSE06": 0.23}, {"nucleus": "¹²¹Sb", "count": 1, "role": "the defect's own", "place_Å": "-0.06 0.06 -1.56", "from_the_nearest_atom_with_the_most_spin_Å": 4.99, "neighbours": "6 O at 1.94 to 2.03 Å", "spin_on_each_atom": {"HSE06": 0.0, "DD-PBE0": 0.0, "r²SCAN": 0.0, "PBEsol": 0.0}, "isotropic_a_MHz": {"HSE06": 0.33, "DD-PBE0": -0.01, "r²SCAN": -1.18, "PBEsol": -5.05}, "axial_b_MHz": {"HSE06": 0.15, "DD-PBE0": 0.15, "r²SCAN": 0.14, "PBEsol": 0.14}, "principal_values_in_HSE06_MHz": [0.63, 0.2, 0.15], "axis_of_b_in_HSE06": "-0.09 0.09 0.99", "quadrupole_coupling_eQVzz/h_MHz": {"HSE06": -70.9, "DD-PBE0": -70.7, "r²SCAN": -63.9, "PBEsol": -59.8}, "η_in_HSE06": 0.8}, {"nucleus": "¹⁷O", "count": 1, "role": "the one with the most spin in HSE06", "place_Å": "-1.01 1.01 3.25", "neighbours": "2 Sn at 2.13 to 2.16 Å and 1 Zn at 2.27 Å", "spin_on_each_atom": {"HSE06": 0.919, "DD-PBE0": 0.918, "r²SCAN": 0.787, "PBEsol": 0.525}, "spin_in_its_sphere_in_HSE06": {"s": 0.013, "p": 0.725}, "isotropic_a_MHz": {"HSE06": -51.2, "DD-PBE0": -50.9, "r²SCAN": -93.6, "PBEsol": -19.3}, "core's_part_of_a_in_HSE06_MHz": 115, "axial_b_MHz": {"HSE06": -133, "DD-PBE0": -133, "r²SCAN": -116, "PBEsol": -74.6}, "principal_values_in_HSE06_MHz": [-318, 83.3, 81.0], "axis_of_b_in_HSE06": "0.71 0.71 0.00", "quadrupole_coupling_eQVzz/h_MHz": {"HSE06": -14.0, "DD-PBE0": -14.0, "r²SCAN": -11.2, "PBEsol": -4.77}, "η_in_HSE06": 0.38}, {"nucleus": "¹¹⁹Sn", "count": 1, "place_Å": "-2.51 2.52 3.20", "from_the_nearest_atom_with_the_most_spin_Å": 2.13, "neighbours": "6 O at 2.00 to 2.13 Å", "spin_on_each_atom": {"HSE06": -0.006, "DD-PBE0": -0.006, "r²SCAN": -0.007, "PBEsol": -0.005}, "spin_in_its_sphere_in_HSE06": {"s": -0.004, "p": -0.007, "d": -0.002, "f": 0.001}, "isotropic_a_MHz": {"HSE06": 145, "DD-PBE0": 144, "r²SCAN": 154, "PBEsol": 164}, "axial_b_MHz": {"HSE06": 5.51, "DD-PBE0": 5.45, "r²SCAN": 5.29, "PBEsol": 3.57}, "principal_values_in_HSE06_MHz": [156, 141, 138], "axis_of_b_in_HSE06": "-0.71 0.71 -0.05"}, {"nucleus": "¹¹⁹Sn", "count": 1, "place_Å": "0.03 -0.03 4.84", "from_the_nearest_atom_with_the_most_spin_Å": 2.16, "neighbours": "6 O at 1.99 to 2.16 Å", "spin_on_each_atom": {"HSE06": -0.006, "DD-PBE0": -0.006, "r²SCAN": -0.007, "PBEsol": -0.006}, "spin_in_its_sphere_in_HSE06": {"s": -0.003, "p": -0.007, "d": -0.002, "f": 0.001}, "isotropic_a_MHz": {"HSE06": 116, "DD-PBE0": 116, "r²SCAN": 127, "PBEsol": 157}, "axial_b_MHz": {"HSE06": 6.29, "DD-PBE0": 6.22, "r²SCAN": 5.95, "PBEsol": 4.15}, "principal_values_in_HSE06_MHz": [128, 112, 107], "axis_of_b_in_HSE06": "0.58 -0.58 0.58"}, {"nucleus": "¹¹⁹Sn", "count": 1, "place_Å": "2.30 -2.31 3.21", "from_the_nearest_atom_with_the_most_spin_Å": 4.69, "neighbours": "6 O at 2.01 to 2.08 Å", "spin_on_each_atom": {"HSE06": 0.0, "DD-PBE0": 0.0, "r²SCAN": -0.001, "PBEsol": -0.001}, "isotropic_a_MHz": {"HSE06": 15.7, "DD-PBE0": 15.7, "r²SCAN": 25.8, "PBEsol": 35.9}, "axial_b_MHz": {"HSE06": 0.35, "DD-PBE0": 0.35, "r²SCAN": 0.45, "PBEsol": 0.42}, "principal_values_in_HSE06_MHz": [16.4, 15.4, 15.3], "axis_of_b_in_HSE06": "0.71 -0.71 0.01"}, {"nucleus": "¹¹⁹Sn", "count": 2, "place_Å": "2.28 2.42 0.04", "from_the_nearest_atom_with_the_most_spin_Å": 4.8, "neighbours": "6 O at 2.02 to 2.10 Å", "spin_on_each_atom": {"HSE06": 0.0, "DD-PBE0": 0.0, "r²SCAN": 0.0, "PBEsol": -0.001}, "isotropic_a_MHz": {"HSE06": 12.6, "DD-PBE0": 12.5, "r²SCAN": 28.6, "PBEsol": 34.0}, "axial_b_MHz": {"HSE06": -0.86, "DD-PBE0": -0.86, "r²SCAN": -0.66, "PBEsol": -0.25}, "principal_values_in_HSE06_MHz": [13.5, 13.4, 10.9], "axis_of_b_in_HSE06": "-0.50 -0.49 0.72"}, {"nucleus": "¹¹⁹Sn", "count": 2, "place_Å": "-2.44 -2.31 6.40", "from_the_nearest_atom_with_the_most_spin_Å": 4.8, "neighbours": "6 O at 2.06 to 2.08 Å", "spin_on_each_atom": {"HSE06": 0.0, "DD-PBE0": 0.0, "r²SCAN": 0.0, "PBEsol": 0.0}, "isotropic_a_MHz": {"HSE06": 12.2, "DD-PBE0": 12.1, "r²SCAN": 21.8, "PBEsol": 23.5}, "axial_b_MHz": {"HSE06": -0.79, "DD-PBE0": -0.79, "r²SCAN": -0.57, "PBEsol": -0.2}, "principal_values_in_HSE06_MHz": [13.0, 12.9, 10.6], "axis_of_b_in_HSE06": "-0.47 -0.55 0.69"}], "agreement_between_methods": {"about": "Each is against HSE06. The overlap is 1 − Σ|s − s′|/Σ(|s| + |s′|) over all atoms, and is 1 where their spins are the same. The counts and the mean are over the shells above that have a principal value of 5 MHz or more in HSE06, and the mean is of the changes' sizes, in the principal value whose axis lies nearest to that of HSE06's largest. DD-PBE0 has nearly HSE06's share of exact exchange in this host, so their agreement is little test.", "DD-PBE0": {"overlap_of_the_atoms'_spins": 1.0, "shells_with_the_same_sign_of_a": "7 of 7", "same_strongest_shell": true, "mean_change_in_the_largest_principal_value_percent": 0}, "r²SCAN": {"overlap_of_the_atoms'_spins": 0.86, "shells_with_the_same_sign_of_a": "7 of 7", "same_strongest_shell": true, "mean_change_in_the_largest_principal_value_percent": 40}, "PBEsol": {"overlap_of_the_atoms'_spins": 0.61, "shells_with_the_same_sign_of_a": "7 of 7", "same_strongest_shell": false, "mean_change_in_the_largest_principal_value_percent": 68}}, "host_crystal": {"space_group": "P4_2/mnm", "primitive_cell_Å": ["0.0000 0.0000 3.2007", "4.7596 0.0000 0.0000", "0.0000 4.7596 0.0000"], "supercell_matrix": [[-2, 2, -1], [2, -1, -2], [-2, -2, 1]], "nearest_image_Å": 12.4}, "run_times": ["a rough start in PBEsol or PBEsol+U, an HSE06 relaxation, and the couplings in HSE06 and then in the three other methods, in VASP (120 atoms): 4,253 s on 16 vCPUs (Intel Xeon)."]}